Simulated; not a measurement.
{"formula": "ScPt2Zn4", "space_group": "P4_2/mnm", "property": "Bader charges", "method": {"name": "r²SCAN, with Bader's analysis of the density", "program": "our DFT code", "known_error": "In our tests on over 100 crystals, our DFT code's and VASP's mean charges of an element differed by 0.01 e in the median, and by about 0.3 e at most, in perchlorates, where our DFT code's match a calculation with all the electrons."}, "notes": ["A Bader charge is not an oxidation state: in a salt it's usually smaller, and in an alloy it also counts how the atoms share the space.", "Our own script averages the atoms' charges, and gives any maximum of the density on a bond between two like atoms of a non-metal or metalloid to those atoms.", "Electrons between the atoms, as in an electride, count as an atom's unless the density has a maximum there.", "The values leave out spin–orbit coupling."], "values": {"mean_charges_e": {"Sc": 1.7, "Pt": -1.45, "Zn": 0.3}, "mean_basin_volumes_Å3": {"Sc": 11.8, "Pt": 24.6, "Zn": 12.6}}, "structure": {"cell": {"a": 7.174, "c": 4.33}, "sites": [["Sc", "2a", 0, 0, 0], ["Pt", "4f", 0.281, 0.281, 0], ["Zn", "8i", 0.1398, 0.607, 0]], "relaxed_in": "r²SCAN", "starting_structure": "a calculated one from the Alexandria database"}, "ground_state": {"method": "r²SCAN", "program": "our DFT code", "energy_above_hull_meV_per_atom": 65, "magnetic_order": "none"}, "run_times": {"this_property": ["Our DFT code, r²SCAN single point with Bader charges (14 atoms, 384 k-points): 69 s on 4 vCPUs (Intel Xeon)."]}}